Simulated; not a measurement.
{"formula": "Cu2In2SeS3", "space_group": "C2", "property": "point defect", "of": {"defect": "N on Se's site"}, "method": {"name": "r²SCAN supercell at one k-point, searched from several starting structures in PBEsol, corrected for its size, and set against HSE06's band edges", "program": "VASP 6.6.1, with our DFT code for the band edges and the permittivity, and pydefect 0.10.1 for the correction", "known_error": "Twenty-four acceptors' levels were 0.26 eV from measured ones on average, and mostly too deep; formation energies were 0.5 eV off for Schottky and Frenkel pairs, nearly all in halides, and a like calculation of neutral oxygen vacancies was 0.8 eV off."}, "notes": ["N₂ is taken as no richer than at 1000 K and 1 bar, and all else is at 0 K.", "Only the nearest neighbours are listed, so longer bonds may be left out.", "The remaining notes are on the crystal's structure and ground state.", "r²SCAN puts Cu's and Ag's filled d levels too high, so such a compound's gap is typically 0.6 to 1.1 eV too narrow, and can close."], "caution": "Some of these results are doubtful; see the notes after them.", "values": {"host_band_gap_eV": 1.09, "stable_charges": [0, -1], "transition_levels": [{"charges": "0/-1", "above_valence_band_eV": 0.05, "below_conduction_band_eV": 1.04, "kind": "shallow acceptor"}], "formation_energy_with_fermi_level_at_valence_band_top_eV": {"0": 3.27, "-1": 3.31}, "formation_energy_with_fermi_level_in_mid_gap_eV": 2.77, "growth_for_these_energies": {"favours_the_defect": "most", "chemical_potentials_from_elements_at_0_K_eV": {"N": -1.03, "Se": -0.87}, "in_equilibrium_with": ["elemental Cu", "N₂ gas at 1000 K and 1 bar", "solid CuInS₂ from the Materials Project", "solid InSe from the Materials Project"]}}, "structure": {"cell": {"a": 12.565, "b": 5.593, "c": 5.586, "beta": 116.28}, "sites": [["Cu", "4c", 0.1324, 0, 0.3984], ["In", "4c", 0.1263, 0.4805, 0.8717], ["Se", "2a", 0, 0.7727, 0], ["S", "2b", 0, 0.2086, 0.5], ["S", "4c", 0.25, 0.7368, 0.7243]], "relaxed_in": "r²SCAN", "starting_structure": "a calculated one from the Open Quantum Materials Database"}, "ground_state": {"method": "r²SCAN", "program": "our DFT code", "energy_above_hull_meV_per_atom": 3, "magnetic_order": "none"}, "notes_on_the_results": {"notes": ["Charges from +1 to −1 were calculated, in a supercell of 48 atoms whose images lie 10.5 Å apart. There, at one mean-value k-point, away from Γ, VASP relaxed six defect structures with PBEsol, and then, with r²SCAN, the best at each charge that the defect held. A relaxation stops, often at its first step in the second functional, once it is predicted to gain under 4 meV more in the first or 8 meV in the second, and that gain is counted. One that runs out of steps may have up to 50 meV left. The size correction (after Kumagai and Oba) uses a static permittivity of 11.1 to 11.9 by axis, from our DFT code's perturbation theory with r²SCAN. That functional gives this crystal a direct gap of only 0.29 eV, so the permittivity is a rough one, from a coarse k-mesh that avoids the points of high symmetry.", "Aligned by the mean electrostatic potential, HSE06's valence-band top lies 0.66 eV below r²SCAN's, and its conduction-band bottom 0.12 eV above r²SCAN's, whose gap is 0.30 eV with the supercell's settings. Unless it is said below, a deep level stays put while those edges move, so its depth changes by that edge's shift.", "The level (0/−1) is shallow: no deeper state of its hole was found by a search that began in PBEsol, and a hydrogen-like model with a calculated band mass of 0.47 free-electron masses binds it by roughly 0.047 eV.", "At a charge of −1, it has 2 Cu at 1.98 Å and 2 In at 2.12 Å, where Se had 2 Cu at 2.46 Å and 2 In at 2.59 Å.", "These energies put the crystal 3 meV per atom above its competing phases of other formulas, which is within the functional's error, so it is taken as level with them, which narrows the chemical potentials' range or fixes them."]}, "run_times": {"this_property": ["Our DFT code, r²SCAN single point (8 atoms, 48 k-points): 8 s on 4 vCPUs (AMD EPYC).", "Our DFT code, HSE06 single point (8 atoms, 100 k-points): 77 s on 16 vCPUs (AMD EPYC).", "Our DFT code, r²SCAN single point with band energies (8 atoms, 135 k-points, bands at 4 k-points): 17 s on 4 vCPUs (AMD EPYC).", "Our DFT code, r²SCAN DFPT permittivity and Born charges with their ground state (8 atoms, 48 k-points): 1.9 min on 16 vCPUs (AMD EPYC).", "Our DFT code, r²SCAN DFPT Γ-point phonons with their ground state (8 atoms, 48 k-points): 12 min on 16 vCPUs (AMD EPYC).", "pydefect, finite-size charge corrections, 5 runs: 1 to 2 s each on 4 vCPUs (AMD EPYC), summing to 9 s.", "Its runs, timed or not, include those on the perfect crystal, and any on an element, but not those behind its hull of competing phases."]}}